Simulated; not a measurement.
{"formula": "MgPd4Cu3", "space_group": "P4/mmm", "property": "electric field gradients and quadrupole couplings", "method": {"name": "r²SCAN", "program": "our DFT code", "known_error": "In our tests on 74 crystals, 83 quadrupole couplings of various elements lay typically 10% from the measured ones, and within 25% four times in five, though small ones can be far off."}, "notes": ["The gradients are for atoms at rest. Vzz is the tensor's principal value of largest size. A coupling is the size of eQVzz/h, for the isotope's tabulated quadrupole moment Q (Stone, IAEA, INDC(NDS)-0833, 2021). A site's number counts its element's sites in the structure's order.", "The gradient at Pd is what is left of large parts that cancel. In our repeats of gradients over 0.3 × 10²¹ V/m² that passed our other checks, our DFT code's and VASP's sizes differed by over a quarter at 3 of 36 sites of Pd and 12 of 55 of Pt."], "caution": "Some of these results are doubtful; see the notes after them.", "values": {"sites": {"Mg": {"Vzz_1e21_V_per_m2": -0.08, "asymmetry": 0.0, "isotope": "25Mg", "quadrupole_coupling_size_MHz": 0.383, "highest_NQR_line_MHz": 0.115}, "Pd": {"Vzz_1e21_V_per_m2": -1.78, "asymmetry": 0.71, "isotope": "105Pd", "quadrupole_coupling_size_MHz": 28.4, "highest_NQR_line_MHz": 7.9}, "Cu1": {"Vzz_1e21_V_per_m2": 0.36, "asymmetry": 0.0, "Vzz_axis": "along c", "isotope": "63Cu", "quadrupole_coupling_size_MHz": 1.93, "highest_NQR_line_MHz": 0.963}, "Cu2": {"Vzz_1e21_V_per_m2": -0.38, "asymmetry": 0.0, "Vzz_axis": "along c", "isotope": "63Cu", "quadrupole_coupling_size_MHz": 2.03, "highest_NQR_line_MHz": 1.02}, "Cu3": {"Vzz_1e21_V_per_m2": 0.04, "asymmetry": 0.0, "Vzz_axis": "along c", "isotope": "63Cu", "quadrupole_coupling_size_MHz": 0.239, "highest_NQR_line_MHz": 0.12}}}, "structure": {"cell": {"a": 4.26, "c": 6.037}, "sites": [["Mg", "1a", 0, 0, 0], ["Pd", "4i", 0, 0.5, 0.256], ["Cu", "1b", 0, 0, 0.5], ["Cu", "1c", 0.5, 0.5, 0], ["Cu", "1d", 0.5, 0.5, 0.5]], "relaxed_in": "r²SCAN", "starting_structure": "a calculated one from the Alexandria database"}, "ground_state": {"method": "r²SCAN", "program": "our DFT code", "energy_above_hull_meV_per_atom": 2, "magnetic_order": "none"}, "notes_on_the_results": {"notes": ["At Cu1, a coarser mesh of k-points changes the gradient by 15%.", "At Cu2, a coarser mesh of k-points changes the gradient by 7%.", "At Cu3, a coarser mesh of k-points changes the gradient by 41%.", "By Löwdin's projections, Cu1's d orbitals hold 9.80 electrons, and dxy + dx²−y² − (dxz + dyz)/2 − dz² is +0.01, with z along the axis of Vzz; Cu2's d orbitals hold 9.79 electrons, and dxy + dx²−y² − (dxz + dyz)/2 − dz² is 0.00, with z along the axis of Vzz; Cu3's d orbitals hold 9.78 electrons, and dxy + dx²−y² − (dxz + dyz)/2 − dz² is 0.00, with z along the axis of Vzz. These counts move charge from anions to cations, so they compare only between sites with like neighbours, and to about 0.03 electron. A positive imbalance makes Vzz more positive, but uneven p orbitals, which aren't counted, often outweigh it.", "At Mg and Pd, a coarser mesh of k-points may change the gradient by up to a quarter, or by 0.04 × 10²¹ V/m² where it is small."]}, "run_times": {"this_property": ["Our DFT code, r²SCAN single point with electric field gradients (8 atoms, 3,528 k-points): 18 s on 16 vCPUs (AMD EPYC).", "Our DFT code, r²SCAN single point with electric field gradients (8 atoms, 1,694 k-points): 30 s on 4 vCPUs (AMD EPYC).", "Our DFT code, r²SCAN single point (8 atoms, 768 k-points): 23 s on 4 vCPUs (AMD EPYC).", "Together these used 8.3 vCPU-minutes."]}}